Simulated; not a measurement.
{"formula": "Ag2ScGaSe4", "space_group": "I-4", "property": "piezoelectric response", "method": {"name": "r²SCAN+rVV10, from the Berry phases and stresses of strained cells, the Born charges and the vibrations at Γ, at 0 K, with the response to a field in r²SCAN", "program": "dft", "known_error": "In our tests of r²SCAN on three crystals like wurtzite, d₃₃ was 2 to 20% from the measured one, and a soft crystal's coefficients, or those whose electrons' and atoms' parts largely cancel, can be much further off."}, "notes": ["The coefficients are the independent ones of one domain, in Voigt's notation, with x along a and y in the plane of a and b. e is for a held strain, and d for a free crystal. Both change sign in the inverted crystal.", "The remaining notes are on the crystal's structure and ground state.", "r²SCAN+rVV10 puts Cu's and Ag's filled d levels too high, so such a compound's gap is typically 0.6 to 1.1 eV too narrow, and can close."], "caution": "Some of these results are doubtful; see the notes after them.", "values": {"largest_longitudinal_e_C_per_m2": 0.17, "largest_longitudinal_d_pC_per_N": 7.0, "largest_shear_d_pC_per_N": 16.3, "size_of_hydrostatic_d_pC_per_N": 0.0, "largest_longitudinal_g_mV_m_per_N": 78.0, "largest_thickness_coupling_k2_percent": 0.4, "largest_shear_thickness_coupling_k2_percent": null, "largest_clamped_film_e31f_C_per_m2": 0.26, "largest_harvesting_figure_GPa": 0.77, "e_C_per_m2": {"e14": 0.19, "e15": -0.04, "e31": -0.05, "e36": 0.02}, "d_pC_per_N": {"d14": 15.9, "d15": -3.6, "d31": -3.9, "d36": 1.1}, "elastic_constants_GPa": {"C11": 65.8, "C12": 52.8, "C13": 53.5, "C33": 69.9, "C44": 12.2, "C66": 16.7, "C16": -0.3}}, "structure": {"cell": {"a": 5.967, "c": 11.615}, "sites": [["Ag", "2a", 0, 0, 0], ["Ag", "2c", 0, 0.5, 0.25], ["Sc", "2b", 0, 0, 0.5], ["Ga", "2d", 0, 0.5, 0.75], ["Se", "8g", 0.2278, 0.263, 0.63]], "relaxed_in": "r²SCAN+rVV10", "starting_structure": "a calculated one from the Alexandria database"}, "ground_state": {"method": "r²SCAN+rVV10", "program": "dft", "energy_above_hull_meV_per_atom": 101, "magnetic_order": "none"}, "notes_on_the_results": {"notes": ["The longitudinal e is largest in size along (x, y, z) = (0.47, 0.66, 0.58), at +0.17 C/m². Of that, −0.69 comes from the electrons with the atoms held, and +0.86 from the atoms' shifts.", "A plate's most nearly longitudinal thickness vibration has a coupling k² of up to 0.4%, with the plate's normal along (x, y, z) = (0.46, 0.68, 0.57). Along it, the static permittivity with the cell held is 9.8, and the stiffness against stretching is 76 GPa. A shear thickness vibration's k² is too unsure to count as a result, since a small error in the forces would change it by more than a quarter.", "In a film that its substrate holds in the plane, the transverse coefficient e₃₁,f, which is the charge on its faces for a stretch in the plane, is up to 0.26 C/m² in size, with the film's normal along (x, y, z) = (0.43, 0.67, 0.61). With that normal, e₃₁,f is −0.26 C/m² for a stretch along (x, y, z) = (−0.58, −0.31, 0.75), against −0.13 for one across that. Of the −0.26, +0.73 comes from the electrons with the atoms held, and −0.99 from the atoms' shifts. The harvesting figure e₃₁,f²/ε is up to 0.77 GPa, with the normal along (x, y, z) = (0.43, 0.67, 0.61), where the film's relative permittivity is 9.9.", "In size, the largest longitudinal d is 7.0 pC/N, along (x, y, z) = (0.44, 0.69, 0.58). The largest voltage coefficient g of a plate with electrodes on its faces, which is d over the free crystal's permittivity, both along its normal, is 78.0 mV m/N, along (x, y, z) = (0.44, 0.69, 0.57). The largest shear coefficient of any cut is 16.3 pC/N in size, with the field along (x, y, z) = (0.62, 0.78, 0.00), and the shear in a plane that contains the field. The crystal isn't polar, so an equal pressure on all sides gives no polarisation.", "Those oversensitive figures came out as follows: the shear k² 3.7%.", "The electrons' and the atoms' parts largely cancel, so e and the figures that follow from it are rough.", "The lowest vibration at Γ, at 19 cm⁻¹, is too near zero to tell whether the crystal would distort."]}, "run_times": {"this_property": ["r²SCAN+rVV10 finite-difference Γ-point phonons with their ground state (8 atoms, 75 k-points): 50 s on 16 vCPUs (Intel Xeon).", "r²SCAN DFPT permittivity and Born charges with their ground state (8 atoms, 75 k-points, further k-points of its own for the field's response): 51 s on 16 vCPUs (Intel Xeon).", "r²SCAN+rVV10 single point with Berry-phase polarisation, 3 runs (8 atoms, 6×6×6 k-mesh): 28 to 47 s each on 4 vCPUs (Intel Xeon), summing to 2.0 min.", "r²SCAN+rVV10 single point with Berry-phase polarisation, 2 runs (8 atoms, 6×6×6 k-mesh): 23 to 29 s each on 16 vCPUs (Intel Xeon).", "Together these used 49 vCPU-minutes."]}}